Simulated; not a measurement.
{"material": "amorphous Ge₁₆Te₈₄", "family": "infrared chalcogenide glasses", "design": {"base": "Te", "second": "Ge", "second_percent": 16, "third": null, "third_percent": 0, "fourth": null, "fourth_percent": 0}, "nominal_atomic_percent": {"Ge": 16.0, "Te": 84.0}, "method": "One cell of this glass, which learned potentials quenched from the melt and DFT then relaxed. One cell's values scatter about the glass's. The melts were cooled under a load, which was chosen to bring six trial glasses near their measured densities. So fast a quench leaves more disorder than a real glass has, and the composition may really crystallise or unmix. VASP then calculated the cells in r²SCAN+rVV10 at one k-point, without spin. A cell counts as relaxed if no force is over 0.15 eV/Å. A learned potential proposes how the ions follow a strain or a field, and directions in which it slides are pinned. That can leave one cell's modulus a fifth too high. The moduli are Voigt's averages, an upper bound. Neighbours are counted within 0.4 Å of the sum of their covalent radii but not across four-membered rings, and their means are over the atoms. The mean bond length averages each kind of bond's median. The formation energy is from the elements' crystals and molecules, whose runs had their own cutoff and k-meshes, with no correction. The electrons' responses are plain r²SCAN's. The spectrum is of independent electrons on a finer mesh, with the empty bands raised by HSE06's shift. Tauc's line is fitted where α is 100,000 to 400,000 per cm. The index is at 1550 nm, from that spectrum alone. The index leaves out the defects' absorption, below the Tauc gap or under 0.25 eV in r²SCAN. A nearly gapless cell's index can be a fifth from the others'.", "check_against_measurements": {"summary": "Against measurements on chalcogenide films and glasses, this method's mean error, and its root-mean-square error in a change, were: density 3% low and 4% (32 cases, and 1 with no value); Young's modulus 14% low and 20% (32 cases); index 7% high and 11% (18 cases); dielectric constant κ 4% high and 24% (8 cases, and 2 with no value); Tauc gap 22% low and 29% (27 cases). Over amorphous materials of all sorts, they were 1% high and 2% for 50 bond lengths, and 1% high and 13% for 53 coordination numbers. Between like materials the Tauc gap did no better than predicting no change. There were too few cases to judge dielectric constant κ. No formation energy or thermal conductivity was compared.", "properties": {"density": {"bar": "met", "least_change_taken_as_resolved": "10%"}, "Young's modulus": {"bar": "missed, with an error in a change of 20%, against a bar of 13% and 44% for predicting no change", "least_change_taken_as_resolved": "22%"}, "refractive index": {"bar": "missed, with an error in a change of 11%, against a bar of 3.5% and 22% for predicting no change", "least_change_taken_as_resolved": "13%"}, "mean bond length": {"bar": "missed, with an error in a change of 2.7% among films, against a bar of 2% and 22% for predicting no change", "least_change_taken_as_resolved": "4%"}, "mean coordination number": {"bar": "missed, with an error in a change of 13% (15% among films), against a bar of 10% and 69% for predicting no change", "least_change_taken_as_resolved": "17%"}}, "failed": {"Tauc gap, between like materials": "an error in a change of 29%, against a bar of 9% and 24% for predicting no change"}}, "atoms_in_the_cell": {"Ge": 16, "Te": 84}, "density_g_per_cm3": 5.391, "youngs_modulus_gpa": 14.851, "mean_coordination": 2.42, "mean_bond_length_angstrom": 2.726, "formation_energy_ev_per_atom": 0.095, "refractive_index": 4.098, "tauc_gap_ev": 0.741, "bulk_modulus_gpa": 13.958, "shear_modulus_gpa": 5.614, "hse06_gap_between_levels_at_gamma_ev": 0.323, "failures": ["It gave no response to a field. Its gap in r²SCAN is under 0.25 eV, which is too narrow for a finite field."], "structure_from_the_learned_potential": {"cubic_cell_side_angstrom": 15.261, "positions_angstrom": {"Ge": [[12.602, 11.143, 9.783], [13.381, 6.798, 2.259], [7.558, 0.011, 3.89], [1.334, 6.634, 4.484], [10.521, 13.737, 2.98], [8.146, 9.839, 3.216], [9.681, 9.342, 0.221], [6.826, 12.256, 6.01], [10.731, 3.911, 6.798], [13.494, 13.703, 5.65], [1.125, 13.094, 3.457], [3.189, 14.873, 12.75], [12.504, 7.682, 8.943], [0.982, 12.585, 15.136], [7.425, 1.303, 10.639], [8.171, 4.023, 13.247]], "Te": [[1.672, 8.931, 5.862], [2.735, 11.08, 3.174], [10.004, 13.829, 11.335], [8.061, 0.589, 1.402], [12.223, 13.796, 7.945], [5.844, 1.889, 4.692], [13.171, 4.273, 5.495], [10.253, 5.377, 14.099], [14.064, 6.88, 5.869], [8.571, 8.163, 9.449], [15.131, 10.921, 13.418], [8.208, 11.338, 1.079], [10.984, 5.543, 8.936], [12.282, 12.029, 4.151], [12.132, 10.182, 0.023], [6.065, 13.17, 3.659], [14.268, 15.136, 9.208], [2.389, 4.288, 9.858], [12.759, 4.21, 2.612], [13.287, 2.017, 13.031], [2.504, 7.381, 7.996], [14.912, 6.609, 9.141], [0.672, 12.888, 6.0], [14.182, 4.595, 12.336], [8.797, 1.487, 12.93], [5.352, 2.987, 10.57], [9.047, 10.814, 9.584], [4.325, 5.818, 13.626], [4.926, 0.692, 14.328], [14.457, 12.619, 1.769], [4.867, 11.023, 9.366], [5.599, 8.812, 14.131], [12.195, 0.517, 2.366], [5.099, 7.537, 1.436], [14.952, 7.717, 11.763], [12.152, 8.664, 11.348], [0.49, 4.689, 14.558], [9.158, 1.788, 8.717], [12.789, 7.278, 15.066], [2.037, 1.36, 6.569], [7.858, 14.187, 7.614], [6.466, 13.682, 13.745], [11.161, 2.022, 10.829], [2.789, 9.305, 13.883], [4.11, 12.404, 12.628], [3.147, 13.714, 8.915], [11.856, 7.938, 4.1], [8.889, 10.665, 5.553], [2.629, 15.109, 2.689], [5.287, 7.109, 7.405], [10.98, 12.948, 15.02], [5.748, 8.256, 9.889], [0.511, 7.786, 2.237], [4.554, 0.206, 6.934], [6.834, 14.041, 10.327], [0.976, 1.556, 1.369], [7.408, 4.74, 2.149], [6.825, 3.827, 6.437], [2.725, 3.481, 13.39], [11.446, 2.869, 15.021], [8.833, 5.329, 5.333], [3.584, 3.834, 2.873], [12.442, 13.678, 12.79], [13.753, 0.823, 4.626], [2.486, 4.015, 7.102], [9.446, 2.776, 2.376], [15.222, 10.795, 9.164], [9.515, 7.743, 2.338], [4.21, 6.178, 4.133], [9.164, 11.356, 12.355], [0.845, 3.759, 3.197], [1.067, 12.267, 11.234], [5.652, 9.228, 3.571], [0.864, 14.895, 13.908], [9.727, 15.076, 5.238], [4.586, 10.998, 6.655], [8.755, 8.045, 13.459], [6.225, 3.853, 15.084], [12.384, 9.774, 7.422], [2.712, 0.76, 10.438], [2.687, 7.353, 11.795], [3.441, 11.798, 0.542], [7.345, 4.905, 10.947], [13.298, 2.463, 9.022]]}}, "structure_relaxed_by_dft": {"cubic_cell_side_angstrom": 15.411, "positions_angstrom": {"Ge": [[12.849, 11.012, 10.308], [13.335, 6.808, 2.403], [7.644, 0.18, 3.869], [1.276, 6.486, 4.628], [10.429, 13.332, 3.455], [8.049, 9.898, 2.897], [9.85, 9.605, 0.021], [6.947, 12.408, 5.747], [10.811, 4.054, 6.758], [13.766, 13.88, 5.884], [1.217, 13.302, 3.401], [3.164, 14.886, 12.834], [12.712, 7.527, 8.964], [0.888, 12.587, 15.213], [7.681, 1.449, 10.891], [8.202, 4.144, 13.586]], "Te": [[2.082, 8.827, 5.702], [2.861, 11.326, 3.093], [10.405, 14.218, 11.347], [8.491, 0.78, 1.501], [12.492, 13.811, 8.166], [6.016, 2.094, 4.732], [13.438, 4.391, 5.827], [10.238, 5.595, 14.446], [13.964, 7.105, 5.992], [8.718, 8.462, 9.481], [15.21, 10.902, 13.446], [8.256, 11.542, 0.869], [10.839, 5.693, 8.915], [12.602, 12.118, 4.424], [12.318, 10.48, 0.126], [6.105, 13.504, 3.515], [14.461, 15.074, 9.624], [1.824, 4.177, 10.081], [12.793, 4.226, 2.843], [13.316, 2.235, 13.694], [2.701, 7.611, 8.103], [15.053, 6.228, 9.129], [0.836, 13.09, 5.965], [14.256, 4.684, 12.628], [8.999, 1.678, 13.165], [5.665, 3.09, 10.786], [9.209, 11.138, 9.616], [4.307, 5.404, 13.737], [5.008, 0.375, 14.42], [14.623, 12.786, 1.807], [4.987, 11.415, 9.254], [5.835, 8.781, 14.041], [11.642, 0.491, 2.98], [5.06, 7.539, 1.063], [15.31, 7.56, 11.644], [12.505, 8.447, 11.496], [0.26, 5.325, 14.915], [9.408, 1.848, 9.003], [12.864, 7.405, 15.372], [2.142, 1.592, 6.46], [7.919, 14.151, 7.419], [6.785, 13.796, 13.486], [11.442, 2.117, 11.087], [3.209, 9.198, 13.175], [3.754, 12.332, 12.466], [3.09, 14.052, 8.922], [11.777, 7.907, 4.255], [9.018, 10.91, 5.115], [2.548, 15.405, 2.501], [5.449, 7.204, 7.884], [11.3, 13.188, 15.138], [5.927, 8.715, 10.115], [0.353, 7.703, 2.433], [4.493, 0.225, 7.035], [6.764, 14.411, 10.798], [0.595, 1.374, 1.169], [7.236, 5.149, 2.017], [7.176, 3.917, 6.446], [2.346, 3.531, 14.325], [11.421, 3.135, 0.194], [9.076, 5.555, 5.177], [3.353, 3.546, 2.736], [12.716, 13.932, 12.887], [13.764, 0.827, 4.765], [2.673, 4.106, 7.431], [9.202, 3.205, 2.771], [15.151, 10.466, 8.95], [9.563, 7.94, 2.042], [3.876, 5.97, 3.871], [9.521, 11.725, 12.351], [0.6, 3.739, 2.897], [1.183, 12.072, 11.331], [5.676, 9.025, 3.422], [0.787, 14.916, 13.966], [9.786, 15.2, 5.441], [4.917, 10.972, 6.573], [9.065, 8.291, 13.367], [6.237, 3.629, 15.391], [12.655, 9.974, 7.741], [2.703, 0.838, 10.623], [2.914, 6.825, 11.593], [3.363, 11.878, 0.404], [7.442, 5.14, 11.291], [13.643, 2.266, 9.333]]}}, "run_times": ["melt and quench on a learned NEP in LAMMPS, and an anneal on PET-MAD-S 1.6, 6 runs (100 atoms): 954 to 1,397 s each on 4 vCPUs (AMD EPYC).", "r²SCAN+rVV10 relaxation in VASP, 6 runs (100 atoms): 1,160 to 2,448 s each on 16 vCPUs (AMD EPYC, Intel Xeon).", "a step, with no result, 4 runs: 93 to 206 s each on 16 vCPUs (AMD EPYC, Intel Xeon).", "r²SCAN+rVV10 elastic constants in VASP, 6 runs (100 atoms): 974 to 2,295 s each on 16 vCPUs (AMD EPYC, Intel Xeon).", "HSE06 levels in VASP, 4 runs (100 atoms): 259 to 771 s each on 16 vCPUs (AMD EPYC).", "r²SCAN optical spectrum in VASP, 4 runs (100 atoms): 597 to 885 s each on 16 vCPUs (AMD EPYC, Intel Xeon)."]}